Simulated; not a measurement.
{"formula": "NaBC6H3F5", "space_group": "P2_1", "property": "electric field gradients and quadrupole couplings", "method": {"name": "r²SCAN+rVV10", "program": "dft", "known_error": "In our tests on 74 crystals, 83 quadrupole couplings of various elements lay typically 10% from the measured ones, and within 25% four times in five, though small ones can be far off."}, "notes": ["The gradients are for atoms at rest. Vzz is the tensor's principal value of largest size. A coupling is the size of eQVzz/h, for the isotope's tabulated quadrupole moment Q (Stone, IAEA, INDC(NDS)-0833, 2021). A site's number counts its element's sites in the structure's order.", "Our tests had no ²H. Where water or a CH₃, NH₃ or NH₄ group turns, a measured coupling is an average, and can be far smaller.", "The remaining notes are on the crystal's structure and ground state.", "The gap in r²SCAN+rVV10 is typically 20 to 30% too narrow, by our tests."], "caution": "Some of these results are doubtful; see the notes after them.", "values": {"sites": {"Na": {"Vzz_1e21_V_per_m2": 0.87, "asymmetry": 0.51, "isotope": "23Na", "quadrupole_coupling_size_MHz": 2.2, "highest_NQR_line_MHz": 1.15}, "B": {"Vzz_1e21_V_per_m2": 0.22, "asymmetry": 0.65, "Vzz_axis": "towards a neighbouring C", "isotope": "11B", "quadrupole_coupling_size_MHz": 0.216, "highest_NQR_line_MHz": 0.115}, "C1": {"Vzz_1e21_V_per_m2": 4.92, "asymmetry": 0.46}, "C2": {"Vzz_1e21_V_per_m2": 4.07, "asymmetry": 0.49}, "C3": {"Vzz_1e21_V_per_m2": 4.16, "asymmetry": 0.43}, "C4": {"Vzz_1e21_V_per_m2": 2.71, "asymmetry": 0.93}, "C5": {"Vzz_1e21_V_per_m2": 4.72, "asymmetry": 0.53}, "C6": {"Vzz_1e21_V_per_m2": 4.06, "asymmetry": 0.48}, "H1": {"Vzz_1e21_V_per_m2": 1.74, "asymmetry": 0.1, "isotope": "2H", "quadrupole_coupling_size_MHz": 0.12, "highest_NQR_line_MHz": 0.093}, "H2": {"Vzz_1e21_V_per_m2": 1.76, "asymmetry": 0.13, "isotope": "2H", "quadrupole_coupling_size_MHz": 0.122, "highest_NQR_line_MHz": 0.095}, "H3": {"Vzz_1e21_V_per_m2": 1.68, "asymmetry": 0.14, "isotope": "2H", "quadrupole_coupling_size_MHz": 0.116, "highest_NQR_line_MHz": 0.091}, "F1": {"Vzz_1e21_V_per_m2": 27.7, "asymmetry": 0.1}, "F2": {"Vzz_1e21_V_per_m2": 29.1, "asymmetry": 0.14}, "F3": {"Vzz_1e21_V_per_m2": 29.0, "asymmetry": 0.12}, "F4": {"Vzz_1e21_V_per_m2": 27.4, "asymmetry": 0.12}, "F5": {"Vzz_1e21_V_per_m2": 29.1, "asymmetry": 0.14}}}, "structure": {"cell": {"a": 4.5, "b": 6.14, "c": 12.531, "beta": 89.49}, "sites": [["Na", "2a", 0.2062, 0, 0.4115], ["B", "2a", 0.2924, 0.2337, 0.5954], ["C", "2a", 0.2518, 0.8872, 0.7214], ["C", "2a", 0.3204, 0.5354, 0.1425], ["C", "2a", 0.3299, 0.7601, 0.8084], ["C", "2a", 0.3765, 0.088, 0.6976], ["C", "2a", 0.4109, 0.6548, 0.23], ["C", "2a", 0.451, 0.3344, 0.1234], ["H", "2a", 0.0505, 0.1804, 0.5605], ["H", "2a", 0.2872, 0.4265, 0.6193], ["H", "2a", 0.4818, 0.212, 0.5246], ["F", "2a", 0.0331, 0.8066, 0.6577], ["F", "2a", 0.1119, 0.6101, 0.0774], ["F", "2a", 0.1947, 0.5712, 0.8284], ["F", "2a", 0.2746, 0.8501, 0.2444], ["F", "2a", 0.3685, 0.2152, 0.0404]], "relaxed_in": "r²SCAN+rVV10", "starting_structure": "a measured one from the Crystallography Open Database"}, "ground_state": {"method": "r²SCAN+rVV10", "program": "dft", "energy_above_hull_meV_per_atom": 727, "magnetic_order": "none"}, "notes_on_the_results": {"notes": ["By Löwdin's projections, B's p orbital along the axis of Vzz holds 0.82 electrons, and the two across it 0.96 each on average. These counts move charge from anions to cations, so they compare only between sites with like neighbours, and to about 0.03 electron. In our tests an imbalance of under 0.2 electron followed the gradient poorly.", "Where the asymmetry is near 1, Vzz's sign and axis say little.", "The remaining notes are on the crystal's structure and ground state.", "Its volume ends 8% smaller than in the measured structure from which it began. The calculation leaves out thermal and zero-point expansion."]}, "run_times": {"this_property": ["r²SCAN+rVV10 single point with electric field gradients (32 atoms, 112 k-points): 19 s on 16 vCPUs (AMD EPYC).", "r²SCAN+rVV10 single point (32 atoms, 112 k-points): 37 s on 16 vCPUs (AMD EPYC).", "Together these used 15 vCPU-minutes."]}}